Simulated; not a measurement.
{"formula": "Na10Be4Si4O17", "space_group": "P-43m", "property": "spin–orbit splittings at the band edges", "method": {"name": "r²SCAN with spin–orbit coupling", "program": "dft", "known_error": "In our tests on 11 semiconductors with no atom heavier than tellurium, r²SCAN's split-off energies were typically 5% under the measured ones (in Carrier and Wei, arXiv:cond-mat/0403409), while its gaps are usually too narrow, and its spin splittings have had only one test against measurement (Sakano et al., arXiv:1205.3005)."}, "notes": ["The bands, and so the gap, were made self-consistent with spin–orbit coupling, with no atom moved.", "The remaining notes are on the crystal's structure and ground state.", "The gap in r²SCAN is typically 20 to 30% too narrow, by our tests."], "structure": {"cell": {"a": 7.254}, "sites": [["Na", "3c", 0, 0.5, 0.5], ["Na", "3d", 0.5, 0, 0], ["Na", "4e", 0.3403, 0.3403, 0.3403], ["Be", "4e", 0.1331, 0.1331, 0.1331], ["Si", "4e", 0.7794, 0.7794, 0.7794], ["O", "1a", 0, 0, 0], ["O", "4e", 0.6526, 0.6526, 0.6526], ["O", "12i", 0.2612, 0.2612, 0.0001]], "relaxed_in": "r²SCAN", "starting_structure": "a calculated one from the Materials Project"}, "values": {"r²SCAN_gap_without_the_coupling_eV": 4.88, "r²SCAN_gap_with_the_coupling_eV": 4.88, "valence_top_at": "R", "conduction_bottom_at": "Γ", "valence_spin_splitting_meV": 0, "valence_spin_splitting_coefficient_α_eV_Å": "under 0.05", "conduction_spin_splitting_meV": 0, "conduction_spin_splitting_coefficient_α_eV_Å": "under 0.05"}, "ground_state": {"method": "r²SCAN", "program": "dft", "energy_above_hull_meV_per_atom": 3, "magnetic_order": "none"}, "notes_on_the_results": {"notes": ["Without the coupling, neither edge is a threefold level that lies clear of the other bands, so no split-off energy is given.", "Spins at the valence edge: the band's two branches lie within 1 meV of each other. Near R they have no splitting that is linear in k, or one with a coefficient under 0.05 eV Å.", "Spins at the conduction edge: the band's two branches lie within 1 meV of each other. Near Γ they have no splitting that is linear in k, or one with a coefficient under 0.05 eV Å."]}, "run_times": {"this_property": ["r²SCAN+SOC single point with band energies (35 atoms, 32 k-points, with a search for the band edges over many further k-points): 70 s on 16 vCPUs (AMD EPYC)."]}}